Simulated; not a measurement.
{"formula": "KRhPaS3", "space_group": "Cmcm", "property": "plasma frequency and Fermi velocity", "method": {"name": "r²SCAN", "program": "The DFT code and BoltzTraP2 26.3.1", "known_error": "In our tests on 28 metals, its plasma frequencies missed the measured ones by 13% in the median and were mostly too high, most of all in the magnets Fe and FeSn, at 1.7 and 2.6 times the measured."}, "notes": ["BoltzTraP2 interpolated the bands from 898 irreducible k-points. The sums over the Fermi surface are at 300 K, without spin–orbit coupling. The plasma frequency is Drude's, unscreened. All electrons are taken to have one mean free path λ, which isn't calculated. Correlations that make electrons heavier are left out.", "In reality an actinide's 5f bands are much changed by spin–orbit coupling and by correlation, which are left out, so these figures are only a rough guide wherever those bands reach the Fermi level.", "The remaining notes are on the crystal's structure and ground state.", "Few compounds of Pa have been made, so a missing competing phase is likelier than usual.", "r²SCAN puts the filled 5f levels of protactinium too high and the empty ones too low, which can close a gap."], "caution": "Some of these results are doubtful; see the notes after them.", "structure": {"cell": {"a": 3.749, "b": 14.613, "c": 10.135}, "sites": [["K", "4c", 0, 0.2549, 0.25], ["Rh", "4c", 0, 0.528, 0.25], ["Pa", "4a", 0, 0, 0], ["S", "4c", 0, 0.9328, 0.25], ["S", "8f", 0, 0.3716, 0.5583]], "relaxed_in": "r²SCAN", "starting_structure": "a calculated one from the Alexandria database"}, "values": {"plasma_frequency_eV": 1.66, "rms_fermi_velocity_1e5_m_per_s": 3.9, "resistivity_times_mean_free_path_1e-16_ohm_m2": 70.5, "lowest_plasma_frequency_eV": 0.06, "highest_plasma_frequency_eV": 2.82, "resistivity_times_mean_free_path_along_best_axis_1e-16_ohm_m2": 24.3, "resistivity_times_mean_free_path_along_worst_axis_1e-16_ohm_m2": null}, "ground_state": {"method": "r²SCAN", "program": "dft", "energy_above_hull_meV_per_atom": 0, "magnetic_order": "none"}, "notes_on_the_results": {"notes": ["The plasma frequency is 2.82 eV along a, 0.54 along c and 0.06 along b, with a root mean square of 1.66. On their own k-mesh, these sums have 0.16 states per eV and atom at the Fermi level.", "The resistivity times λ is 24.3 × 10⁻¹⁶ Ω m² along a, 760 along c and 59000 along b, with a harmonic mean of 70.5. A product of over 999 isn't given as a value, since it is only rough, and the k-mesh's noise can make it far too low.", "A plasma frequency under 0.2 eV may be mostly the k-mesh's noise.", "Its free electrons move almost only along one direction. Such a metal often opens a gap by a Peierls distortion, which needs a larger cell or less symmetry than the relaxation allows."]}, "run_times": {"this_property": ["r²SCAN single point with band energies, 7 runs (12 atoms, 180 k-points): from 13 s (bands at 344 k-points) to 29 s (bands at 320 k-points) on 16 vCPUs, summing to 2.1 min.", "BoltzTraP2, band interpolation and Boltzmann transport, 4 runs (12 atoms, 4 bands): from 2 s (68 irreducible k-points) to 5 s (898 irreducible k-points) on 4 vCPUs (AMD EPYC), summing to 11 s.", "Together these used 35 vCPU-minutes."]}}